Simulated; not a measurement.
{"film": "RhSi", "face": "MnP-type RhSi(011)", "precursor": "[RhCl(PF3)2]2", "co_reactants": ["SiHCl3", "H2"], "about": "A calculated cycle of thermal atomic layer deposition (ALD), in growth on one face of the film itself, so it says nothing of nucleation on another material. Its values are calculated, and use a measurement only where they say so. The precursor and the process may never have been tried, and volatility wasn't calculated. * marks an adsorbed species, (g) a gas and (s) a solid. Formulas show which atoms are joined, and no multiple bonds.", "caveat": "In rev-vdW-DF2's tests of this slab with Cl, CO and an adatom, a finer k-mesh than the energies' moved an energy of adsorption by up to 0.02 eV (1.2%), and more held layers by 0.05 eV (3.8%), where the percentages are of those energies' mean size. The film is taken to be this form of the crystal, though it may grow in another, or be amorphous.", "series": ["Thermal ALD on MnP-type RhSi(011) with SiHCl3 and then H2, in which the metal's precursor changes", "Thermal ALD on MnP-type RhSi(011) from [RhCl(PF3)2]2, in which the co-reactant changes", "Thermal ALD from [RhCl(PF3)2]2 and SiHCl3 and then H2, in which the film or its face changes"], "conditions": "[RhCl(PF3)2]2 at 10 Pa for 2 s, then SiHCl3 at 100 Pa for 10 s, then H2 at 100 Pa for 10 s, each followed by 5 s in vacuum. Single RhCl(PF3)2 units are in equilibrium with larger molecules, which are taken to land as such units with no barrier.", "method": {"slab": "The slab was cut from the crystal at rev-vdW-DF2's lattice (a = 5.570, b = 3.107, c = 6.393 Å), and is 7.0 Å thick, with its lowest 50% of atoms held and Si outermost. In rev-vdW-DF2 it had the lowest surface energy of 38 endings of 9 low-index faces that aren't polar, each in its smallest cell, at chemical potentials midway between those of the film's equilibria with its two neighbouring solids.", "dft": "Plane-wave PAW DFT in our DFT code. Each adsorbed fragment and each step was calculated alone on a slab about 11 to 14 Å wide. Learned potentials proposed poses and paths, and rev-vdW-DF2 gave the structures and the adsorbates' harmonic vibrations. r²SCAN+rVV10, optB88-vdW and RPBE are single points on those. optB88-vdW is close kin to rev-vdW-DF2, so their agreement shows little. RPBE has no dispersion, and can leave a molecule unbound on those structures, which acts as a false barrier to its landing, so its kinetics means little for bulky precursors.", "network": "The steps were listed by rule: the loss of each ligand, the scissions of small fragments, chosen transfers of H and of ligands, and the ways to volatile products. A step outside that list may be faster. A metal complex or silane that any of our cycles doses is taken only in the pose in which it lands, even where a step makes it on the face. Some have a form that is lower by 0.2 to about 2 eV, so such a step can be far too slow.", "rates": "Harmonic transition-state theory, on the adsorbates' own modes less a saddle's lowest, with those under 50 cm⁻¹ raised to that, and ideal gases with their full entropy. There's no tunnelling, and equivalent paths count once. Diffusion and a molecule's landing in its adsorbed state are assumed to have no barrier. An atom joins or leaves a solid, with no barrier, as a bare adatom. On a flat face a lone one usually lies well above the solid, so the last ligand may leave more easily at a real step or island. A metal atom can also do so with one of the face's O, as at a kink, and in a further run with one halogen. Either can give etching, which may or may not be real. Where DFT's layers of a compound film's own elements, or of Al or Zn, gather into islands, atoms also pass straight between those and the solids, which can speed etching as well as growth, though a step's values are a lone adatom's. Other atoms first have to leave theirs.", "simulation": "Our own mean-field rate equations, with 15 sites a nm² and nothing fitted to measurements, ran from the clean face for up to 100 cycles. Residues can go on building up for thousands, so even a growth that isn't marked as still changing may later fall, or stop. By-products never return, one with a metal, Si or B but no C or H leaves no faster than its vapour pressure in that functional allows (where it isn't also a reactant, and the calculated solids and 100 Pa of O2 can make it up; RPBE's is often many powers of ten above the others', and can give false etching), and the face keeps its structure. In a cycle, residues stay on top and block the face, and a solid that their chemical potentials favour is only noted. The precursor was also run by itself, on the steps that all its cycles on this face share, and once more with its metal's carbides, nitrides, oxides and phosphides free to grow and one atomic layer of the film within reach. Any carbon of its own can also become graphite, with no barrier, in a third such run, and in no other. In those three its own O, and its N except on a nitride, are crowded as its other fragments are. No other solid has a surface of its own, so the model can miss the growth of an oxide that ends a real window. The cycles ended sooner only where they repeated exactly, or were very slow to integrate. Any others are marked as still changing if their deposit varied by over 5% plus 0.005 atoms a nm² in the last 30, unless they swing. A swing's mean can depend on the time steps. The metal and each calculated compound of the film's two elements can grow, with no barrier to nucleation or to mixing, though a bare metal atom reaches a compound only through its pure solid, and one atomic layer of the earlier film can react in each cycle, or in the whole of a reactant's run by itself. Many windows rest on that depth. Si or B that nothing takes up stays adsorbed, so its dose limits itself by assumption. Bare foreign adatoms that are under 1e-20 a site name no solid, unless the face also holds islands of them, or bare carbon chains. A gas whose solids weren't calculated is assumed to have another halide's vapour pressure: RhCl3 takes RhI3's. In rev-vdW-DF2 at 300 °C, 37 pairs of one metal's like chlorides, bromides and iodides, of which at least one was under 100 Pa, differed by a mean 0.8 powers of ten (6% of the free energy of vaporisation), and Mo's and Rh's fluorides by up to 4.", "crowding": "A fragment's binding weakens as in DFT's layers of it, or of one with the same two or more atoms other than H, and steeply beyond the densest, which a small cell can make too sharp for a large ligand. Any other, and NH3, is raised by the layer's spreading pressure times its van der Waals footprint, and if it's volatile by at most its binding. Any attraction in DFT's layers is left out, unless single atoms gather into islands. A gas with a calculated vapour pressure counts as volatile above 1e-4 Pa, a sharp switch that can itself start or stop the growth. Only this cycle's own layers lend their curves, so another cycle on this face may crowd the same fragment differently. A molecule that may lie on top of the layer takes almost no room, so one that evaporates slowly can pile up past a layer. A metal complex's saddle is raised as its reactants are, and any other by the mean of its two sides. There are no hydrogen bonds between unlike species, so NH3 and H2O are hindered too much. In 5678 of our rev-vdW-DF2 calculations of a fragment or a saddle in a layer of another, made after this rule was chosen, the mean rise was 0.52 eV, and 0.80 eV by this rule, whose mean error was 0.50 eV (77% of the rises' mean size). 40% of those layers were of O, CO, Cl or F, and 75% on pure metals. A full layer can jam, since a step's products need their whole size in it, which can give a false lack of growth. Growth can be very sensitive to those sizes: making one residue 7% smaller cut one cycle's a hundredfold, and giving fragments that differ only in H their own sizes, in place of one, moved some onsets by over 200 K, in several functionals alike. The model also assumes that H crowds only H, that bare metal atoms crowd only each other, that a co-reactant's own O, N, halogen, Si, B, Al or Zn species crowd only each other (but for O beside a halide or oxide precursor), and that all the rest crowd each other. In DFT's layers those groups do crowd each other. The assumption stands in for a real layer's defects and for reactions on top of it, so the groups' amounts can add up to more than a real face holds. One further run has a single group."}, "checks_against_measurements": ["This model missed our pass mark against published processes (70% of each outcome right, and temperatures within 50 K, better than guessing their median and 75% in order). So did an earlier version, whose cases guided its changes. It ran at its own doses, on flat faces, and is fitted to no case, but wasn't built blind to any. Growth counted, self-limited or not, at any temperature that the paper tried, unless one foreign solid stayed favoured. The figures are rev-vdW-DF2's. Its new cases are too few for a pass. Of 6 processes that grew the metal, it grew it in 3, but all of those are just old cases with one more dose. In 6 that grew an oxide or a nitride, it grew no metal, but nothing else either. For 7 precursors, its temperatures of decomposition were a mean 219 K from the published ones (42% of the absolute temperature; +162 K with its sign), or 120 K (23%; +40 K) if their carbon can become graphite, against 85 K for guessing their median. Many of the published ones are only upper bounds, and one is disputed. On the old cases, which are no test of the changes, it grew the metal in 19 of the 24 that did (RPBE in 4, and rev-vdW-DF2 in 2 if every adsorbate crowds every other), and wrongly in 3 of the 11 that didn't. It was off by 78 K (16%; +58 K) in 18 lowest reported temperatures of growth, against 47 K for guessing, and by 267 K (50%; +255 K) in 8 of decomposition, or 126 K (24%; +37 K) with graphite, against 86 K. Temperatures outside 50 to 650 °C count as those ends, and without graphite 9 of the 15 precursors didn't decompose below 650 °C. Most of the processes that grew the metal burn the ligands of Ru, Rh or Ir, and none confirms the model's growth from a chloride, or of a silicide or an aluminide.", "Against the tabulated enthalpies of 26 whole reactions of 12 precursors (halides, carbonyls and RuO₄), for each molecule of precursor, the mean absolute error was 1.57 eV (47% of the mean size) in rev-vdW-DF2, 1.59 (47%) in r²SCAN+rVV10, 1.94 (57%) in optB88-vdW and 1.76 (52%) in RPBE. Every one was too far uphill in every method, so the methods' spread doesn't show this error. VASP repeated three of them in all but RPBE, and was a further 0.05 to 0.36 eV uphill (2% to 13% of the error). In rev-vdW-DF2, 93 differences between them of over 0.3 eV (5.1 on average) were 15% off, and 95% had the right sign. So rev-vdW-DF2 missed our pass mark (0.5 eV and 15%). For 3 that burn two precursors' ligands, the mean absolute error was 5.53 eV (8.9% of the mean size) in rev-vdW-DF2, 4.46 (7.1%) in r²SCAN+rVV10, 5.67 (9.1%) in optB88-vdW and 4.88 (7.8%) in RPBE. So rev-vdW-DF2 missed our pass mark (the same).", "Against 15 barriers of small molecules on Ru, Rh, Ir and NiAl, derived from measurements (three are those of functionals that match molecular beams, one of them RPBE), the mean absolute error was 0.41 eV (46% of the mean size) in rev-vdW-DF2, 0.50 (55%) in r²SCAN+rVV10, 0.35 (39%) in optB88-vdW and 0.16 (18%) in RPBE. On average rev-vdW-DF2 put the 7 from the gas 0.56 eV (77%) too low, the 5 splittings on the surface 0.29 eV (31%) too low and the 3 recombinations 0.28 eV (22%) too high. In rev-vdW-DF2, 29 differences between them of over 0.2 eV (0.87 on average) were 58% off, and 86% had the right sign. So rev-vdW-DF2 missed our pass mark (0.2 eV and 25%, with differences under 50% off and 85% right in sign). RPBE met it. Trends between faces are barely tested. No measured case had a halogen, a precursor or a large ligand, or was on Mo or a silicide.", "Against 9 binding energies of H, O and small molecules on Ru, Rh and Ir, derived from measurements, the mean absolute error was 0.33 eV (29% of the mean size) in rev-vdW-DF2, 0.49 (43%) in r²SCAN+rVV10, 0.33 (29%) in optB88-vdW and 0.29 (25%) in RPBE. In rev-vdW-DF2, all of them were too strong. RPBE's error is mostly that of NH₃ and two alkanes, which it binds too weakly or not at all. In rev-vdW-DF2, 7 differences between them of over 0.2 eV (0.61 on average) were 25% off, and 100% had the right sign. So rev-vdW-DF2 missed our pass mark (0.2 eV and 25%, with differences under 50% off and 85% right in sign). Trends between faces are barely tested. No measured case had a halogen, a precursor or a large ligand, or was on Mo or a compound."], "this_network": {"fragments": 57, "steps": {"with a saddle": 66, "with no saddle on their lowest proposed path": 6, "with an estimated top": 4, "dropped, since a fragment of theirs falls apart by itself": 2}, "layers": 11}, "how_steps_are_given": "Each functional's list is the reaction energy and the barrier (electronic, in eV), and log10 of the rate constant per second at 200, 300 and 400 °C. All are for the bare face, and count from reactants that lie apart, so crowding changes them. A rate is the constant times each reactant's coverage, and a landing's is for one site at its dose's pressure. The bonds and the prefactor are rev-vdW-DF2's, and the prefactor goes with the electronic barrier at 300 °C. The lists of fastest steps rank only scissions, chosen transfers and desorption, and not additions or most other reverse steps, which may be faster.", "cycle": {"simulation": "rev-vdW-DF2's at 250 °C", "outcome": "self-limited growth", "its last cycle's balance for each Rh atom, to two figures, without traces but with side reactions, which an endless supply of gas can make huge": "0.49 [RhCl(PF3)2]2(g) + 1.7 SiHCl3(g) + 1.5 H2(g) → RhSi(s) + 2 PF3(g) + 0.68 SiCl2(g) + 4.7 HCl(g)", "route": "One closed route along that cycle's net flows, for one unit of RhSi. Others run beside it, so its net reaction needn't be the balance.", "net": {"reaction": "1/2 [RhCl(PF3)2]2(g) + SiHCl3(g) + 3/2 H2(g) → RhSi(s) + 2 PF3(g) + 4 HCl(g)", "electronic energy, and free energy at 200, 300 and 400 °C with each gas at 1 bar, in eV": {"rev-vdW-DF2": [1.68, -0.67, -1.13, -1.58], "r²SCAN+rVV10": [2.29, -0.06, -0.52, -0.97], "optB88-vdW": [2.0, -0.35, -0.8, -1.25], "RPBE": [1.46, -0.89, -1.34, -1.79]}, "agreement": "The functionals agree on the sign at 300 °C, where they differ by up to 0.82 eV, or 87% of its mean size.", "by_other_methods": {"about": "Enthalpy at 298 K, partly from measurement. The gases and the solid's free atoms are in each method, in Gaussians, with rev-vdW-DF2's vibrations. The atoms condense by their elements' measured enthalpies of sublimation (CRC Handbook, 2000), and a compound forms from its elements in rev-vdW-DF2. It has no spin–orbit coupling, whose lowering of a heavy atom would put deposition further downhill. No rate or simulation uses it. Against the tabulated enthalpies of 12 reductions of gaseous halides and oxides by H₂, the mean absolute error was 0.46 eV (20% of the mean size) in ωB97M-V, 0.55 (23%) in ωB97M(2) and 0.35 (15%) in CCSD(T). So ωB97M-V missed our pass mark (0.5 eV and 15%). On the 26 reactions by which the slabs' methods were checked, the mean absolute error was 0.72 eV (21% of the mean size) in ωB97M-V, 0.85 (25%) in ωB97M(2) and 0.32 (9.4%) in CCSD(T). On the 3 that burn ligands, the mean absolute error was 1.68 eV (2.7% of the mean size) in ωB97M-V, 1.68 (2.7%) in ωB97M(2) and 0.32 (2.1%) in CCSD(T) (on the 1 that gave a value). No scored case had Rh or Ir.", "enthalpy_at_25_°C_eV": {"ωB97M-V": 1.33, "ωB97M(2)": 1.78}}}, "doses": [{"dose": "[RhCl(PF3)2]2", "sum": "1/2 [RhCl(PF3)2]2(g) → RhCl(PF3)* + PF3(g)", "steps": [{"step": "[RhCl(PF3)2]2(g) → 2 RhCl(PF3)2*", "times": "1/2", "rev-vdW-DF2": [-5.3, 0.0, 3.5, 3.5, 3.4], "r²SCAN+rVV10": [-5.71, 0.0, 3.5, 3.5, 3.4], "optB88-vdW": [-5.37, 0.0, 3.5, 3.5, 3.4], "RPBE": [-3.32, 0.0, 3.5, 2.3, 0.3]}, {"step": "RhCl(PF3)2* → RhCl(PF3)* + PF3*", "rev-vdW-DF2": [0.13, 0.8, 3.8, 5.3, 6.3], "r²SCAN+rVV10": [0.24, 0.85, 3.2, 4.8, 5.9], "optB88-vdW": [0.16, 0.77, 4.1, 5.5, 6.5], "RPBE": [0.45, 0.87, 3.0, 4.6, 5.7], "bonds_at_the_saddle": "Rh–P 2.94 Å", "log10_prefactor": 12.3}, {"step": "PF3* → PF3(g)", "rev-vdW-DF2": [1.17, 1.17, 4.9, 6.8, 8.2], "r²SCAN+rVV10": [1.45, 1.45, 1.9, 4.4, 6.1], "optB88-vdW": [1.17, 1.17, 4.9, 6.8, 8.2], "RPBE": [0.59, 0.59, 11.2, 12.0, 12.6], "log10_prefactor": 17.2}]}, {"dose": "SiHCl3", "sum": "SiHCl3(g) → SiCl2* + 1/2 H2(g) + Cl*", "steps": [{"step": "SiHCl3(g) → SiHCl3*", "rev-vdW-DF2": [-0.49, 0.0, 4.8, 4.8, 4.8], "r²SCAN+rVV10": [-0.55, 0.0, 4.8, 4.8, 4.8], "optB88-vdW": [-0.58, 0.0, 4.8, 4.8, 4.8], "RPBE": [0.23, 0.23, -1.0, -0.4, 0.1]}, {"step": "SiHCl3* → SiCl3* + H*", "rev-vdW-DF2": [-0.98, 0.04, 11.8, 11.8, 11.9], "r²SCAN+rVV10": [-1.07, 0.04, 11.7, 11.8, 11.8], "optB88-vdW": [-0.94, 0.08, 11.4, 11.5, 11.6], "RPBE": [-0.59, 0.14, 10.7, 10.9, 11.1], "bonds_at_the_saddle": "Si–H 1.56 Å", "log10_prefactor": 12.2}, {"step": "SiCl3* → SiCl2* + Cl*", "note": "Its lowest proposed path had no saddle. Any further barrier is the height of a pose on that path over the lowest one.", "rev-vdW-DF2": [-0.65, 0.0, 13.0, 13.1, 13.1], "r²SCAN+rVV10": [-0.69, 0.0, 13.0, 13.1, 13.0], "optB88-vdW": [-0.64, 0.0, 13.0, 13.0, 12.9], "RPBE": [-0.79, 0.0, 13.0, 13.1, 13.1], "log10_prefactor": 13.1}, {"step": "2 H* → H2*", "times": "1/2", "note": "Its top is the highest of several saddles.", "rev-vdW-DF2": [0.52, 0.73, 6.4, 7.7, 8.5], "r²SCAN+rVV10": [0.69, 0.84, 5.3, 6.7, 7.7], "optB88-vdW": [0.55, 0.88, 4.9, 6.4, 7.5], "RPBE": [0.46, 0.84, 5.3, 6.7, 7.7], "bonds_at_the_saddle": "H–H 1.30 Å", "log10_prefactor": 14.1}, {"step": "H2* → H2(g)", "times": "1/2", "rev-vdW-DF2": [0.05, 0.05, 11.7, 11.7, 11.6], "r²SCAN+rVV10": [0.05, 0.05, 11.7, 11.7, 11.6], "optB88-vdW": [0.07, 0.07, 11.6, 11.5, 11.5], "RPBE": [-0.01, 0.0, 12.4, 12.3, 12.1], "log10_prefactor": 12.2}]}, {"dose": "H2", "sum": "RhCl(PF3)* + SiCl2* + 2 H2(g) + Cl* → RhSi(s) + PF3(g) + 4 HCl(g)", "steps": [{"step": "RhCl(PF3)* → RhCl* + PF3*", "rev-vdW-DF2": [0.52, 1.49, -3.5, -0.7, 1.2], "r²SCAN+rVV10": [0.57, 1.54, -4.0, -1.2, 0.8], "optB88-vdW": [0.5, 1.41, -2.7, -0.1, 1.8], "RPBE": [0.51, 1.4, -2.5, 0.0, 1.9], "bonds_at_the_saddle": "Rh–P 3.75 Å", "log10_prefactor": 12.4}, {"step": "PF3* → PF3(g)", "values": "as above"}, {"step": "SiCl2* → SiCl* + Cl*", "rev-vdW-DF2": [-0.04, 0.29, 9.8, 10.4, 10.7], "r²SCAN+rVV10": [-0.01, 0.32, 9.5, 10.1, 10.5], "optB88-vdW": [-0.05, 0.3, 9.7, 10.3, 10.7], "RPBE": [-0.3, 0.22, 10.6, 11.0, 11.2], "bonds_at_the_saddle": "Si–Cl 3.46 Å", "log10_prefactor": 12.9}, {"step": "H2(g) → H2*", "times": "2", "rev-vdW-DF2": [-0.05, 0.0, 5.8, 5.7, 5.7], "r²SCAN+rVV10": [-0.05, 0.0, 5.8, 5.7, 5.7], "optB88-vdW": [-0.07, 0.0, 5.8, 5.7, 5.7], "RPBE": [0.01, 0.01, 5.8, 5.7, 5.7]}, {"step": "SiCl* → Cl* + Si*", "rev-vdW-DF2": [-0.34, 0.39, 8.2, 8.9, 9.4], "r²SCAN+rVV10": [-0.35, 0.46, 7.4, 8.3, 8.9], "optB88-vdW": [-0.38, 0.4, 8.0, 8.7, 9.3], "RPBE": [-0.28, 0.49, 7.1, 8.0, 8.6], "bonds_at_the_saddle": "Si–Cl 2.31 Å", "log10_prefactor": 12.3}, {"step": "RhCl* → Rh* + Cl*", "rev-vdW-DF2": [0.05, 0.26, 9.7, 10.2, 10.5], "r²SCAN+rVV10": [0.08, 0.34, 8.9, 9.5, 10.0], "optB88-vdW": [0.02, 0.26, 9.7, 10.2, 10.5], "RPBE": [-0.12, 0.24, 10.0, 10.4, 10.7], "bonds_at_the_saddle": "Rh–Cl 2.38 Å", "log10_prefactor": 12.5}, {"step": "H2* → 2 H*", "times": "2", "note": "Its top is the highest of several saddles.", "rev-vdW-DF2": [-0.52, 0.21, 8.6, 8.8, 9.0], "r²SCAN+rVV10": [-0.69, 0.15, 9.3, 9.4, 9.5], "optB88-vdW": [-0.55, 0.32, 7.4, 7.8, 8.1], "RPBE": [-0.46, 0.39, 6.7, 7.3, 7.7], "bonds_at_the_saddle": "H–H 1.30 Å", "log10_prefactor": 10.7}, {"step": "Cl* + H* → HCl*", "times": "4", "rev-vdW-DF2": [1.31, 1.39, -1.0, 1.5, 3.3], "r²SCAN+rVV10": [1.46, 1.57, -2.9, -0.1, 1.9], "optB88-vdW": [1.38, 1.49, -2.1, 0.6, 2.5], "RPBE": [1.33, 1.46, -1.7, 0.9, 2.8], "bonds_at_the_saddle": "Cl–H 1.41 Å", "log10_prefactor": 13.8}, {"step": "HCl* → HCl(g)", "times": "4", "rev-vdW-DF2": [0.34, 0.34, 10.8, 11.3, 11.7], "r²SCAN+rVV10": [0.37, 0.37, 10.4, 11.0, 11.4], "optB88-vdW": [0.37, 0.37, 10.4, 11.0, 11.4], "RPBE": [-0.01, 0.0, 13.0, 13.1, 13.1], "log10_prefactor": 14.3}, {"step": "Rh* → Rh(s)", "reaction_energy_eV": {"rev-vdW-DF2": -0.7, "r²SCAN+rVV10": -0.77, "optB88-vdW": -0.65, "RPBE": -0.54}}, {"step": "3/4 Rh(s) + Si* → 1/4 Rh3Si4(s)", "times": "4/3", "reaction_energy_eV": {"rev-vdW-DF2": -0.84, "r²SCAN+rVV10": -1.01, "optB88-vdW": -0.78, "RPBE": -0.84}}, {"step": "Rh3Si4(s) → 3 RhSi(s) + Si*", "times": "1/3", "reaction_energy_eV": {"rev-vdW-DF2": -0.31, "r²SCAN+rVV10": -0.2, "optB88-vdW": -0.33, "RPBE": -0.3}}]}]}, "competing_reactions": {"fastest_steps_of_each_reactant_and_ligand": {"RhCl(PF3)2*": [{"step": "RhCl(PF3)2* → Rh(PF3)2* + Cl*, with no saddle by assumption", "note": "Many starts of RhCl(PF3)2* fell apart as they relaxed on the learned potential PET-MAD, so the simulation lets it split and rejoin with no saddle, beside any path that has one. DFT didn't test that.", "reaction_energy_eV": {"rev-vdW-DF2": -0.58, "r²SCAN+rVV10": -0.59, "optB88-vdW": -0.57, "RPBE": -0.41}}, {"step": "RhCl(PF3)2* + Si* → Rh(PF3)2* + SiCl*", "rev-vdW-DF2": [-0.24, 0.36, 9.0, 9.6, 10.1], "r²SCAN+rVV10": [-0.24, 0.47, 7.8, 8.7, 9.3], "optB88-vdW": [-0.19, 0.4, 8.5, 9.3, 9.8], "RPBE": [-0.13, 0.47, 7.7, 8.6, 9.2], "bonds_at_the_saddle": "Rh–Cl 2.55 Å, Cl–Si 2.71 Å", "log10_prefactor": 12.8}, {"step": "RhCl(PF3)2* → Rh(PF3)2* + Cl*", "rev-vdW-DF2": [-0.58, 0.53, 7.0, 8.0, 8.7], "r²SCAN+rVV10": [-0.59, 0.68, 5.5, 6.7, 7.6], "optB88-vdW": [-0.57, 0.52, 7.2, 8.1, 8.8], "RPBE": [-0.41, 0.62, 6.1, 7.2, 8.1], "bonds_at_the_saddle": "Rh–Cl 3.89 Å", "log10_prefactor": 12.7}, {"step": "RhCl(PF3)2* → RhCl(PF3)2(g)", "rev-vdW-DF2": [3.82, 3.82, -22.0, -15.1, -10.3], "r²SCAN+rVV10": [4.12, 4.12, -25.3, -17.8, -12.6], "optB88-vdW": [3.88, 3.88, -22.7, -15.7, -10.7], "RPBE": [2.48, 2.48, -7.8, -3.4, -0.3], "log10_prefactor": 18.5}], "SiHCl3*": [{"step": "SiHCl3* → SiHCl3(g)", "rev-vdW-DF2": [0.49, 0.49, 11.1, 11.9, 12.4], "r²SCAN+rVV10": [0.55, 0.55, 10.5, 11.4, 11.9], "optB88-vdW": [0.58, 0.58, 10.2, 11.1, 11.7], "RPBE": [-0.23, 0.0, 13.0, 13.1, 13.1], "log10_prefactor": 16.2}, {"step": "SiHCl3* → SiCl3* + H*", "values": "as above"}, {"step": "SiHCl3* → SiHCl2* + Cl*", "note": "Its top isn't a converged saddle, but is held where a learned potential's was.", "rev-vdW-DF2": [-1.49, 0.16, 10.7, 11.0, 11.2], "r²SCAN+rVV10": [-1.59, 0.19, 10.4, 10.7, 10.9], "optB88-vdW": [-1.37, 0.19, 10.4, 10.7, 10.9], "RPBE": [-1.2, 0.28, 9.4, 9.9, 10.3], "log10_prefactor": 12.3}], "H2*": [{"step": "H2* → H2(g)", "values": "as above"}, {"step": "H2* → 2 H*", "values": "as above"}, {"step": "H2* + Cl* → HCl* + H*", "rev-vdW-DF2": [0.79, 1.01, -0.4, 1.3, 2.5], "r²SCAN+rVV10": [0.77, 1.01, -0.4, 1.3, 2.5], "optB88-vdW": [0.82, 1.09, -1.3, 0.6, 1.9], "RPBE": [0.87, 1.13, -1.7, 0.3, 1.6], "bonds_at_the_saddle": "H–H 1.14 Å, H–Cl 1.49 Å", "log10_prefactor": 10.2}], "PF3*": [{"step": "PF3* → PF2* + F*", "rev-vdW-DF2": [-0.85, 0.46, 7.5, 8.4, 8.9], "r²SCAN+rVV10": [-0.85, 0.55, 6.6, 7.6, 8.3], "optB88-vdW": [-0.88, 0.49, 7.3, 8.1, 8.8], "RPBE": [-0.83, 0.61, 5.9, 7.0, 7.8], "bonds_at_the_saddle": "P–F 1.81 Å", "log10_prefactor": 12.4}, {"step": "PF3* → PF3(g)", "values": "as above"}]}, "the_precursor_alone": {"about": "One dose and purge of the precursor on the clean face at 400 °C, in rev-vdW-DF2's simulation.", "gases_given_off_less_taken_up_per_nm2": {"PF3(g)": 32, "RhCl(PF3)2(g)": -11, "[RhCl(PF3)2]2(g)": -2.5, "SiCl4(g)": 1.3, "Cl2(g)": 0.12}, "left_on_each_nm2": {"Cl*": 9.0, "SiCl3*": 0.5, "Rh*": 0.093}, "one_of_its_routes": "RhCl(PF3)2(g) → Rh(s) + 2 PF3(g) + Cl*", "steps": [{"step": "RhCl(PF3)2(g) → RhCl(PF3)2*", "rev-vdW-DF2": [-3.82, 0.0, -0.9, 1.1, 2.5], "r²SCAN+rVV10": [-4.12, 0.0, -2.0, 0.2, 1.8], "optB88-vdW": [-3.88, 0.0, -1.2, 0.9, 2.3], "RPBE": [-2.48, 0.0, 2.7, 3.6, 3.6]}, {"step": "RhCl(PF3)2* → RhCl(PF3)* + PF3*", "values": "as above"}, {"step": "RhCl(PF3)* → RhCl* + PF3*", "values": "as above"}, {"step": "PF3* → PF3(g)", "times": "2", "values": "as above"}, {"step": "RhCl* → Rh* + Cl*", "values": "as above"}, {"step": "Rh* → Rh(s)", "values": "as above"}]}, "by_thermodynamics": {"about": "Each reactant's most favourable overall reaction by itself or with the film, whatever its rate, among the calculated solids and this network's gases, by rev-vdW-DF2's free energy at 300 °C.", "[RhCl(PF3)2]2": {"reaction": "7/2 RhSi(s) + [RhCl(PF3)2]2(g) → 7/3 Rh2P(s) + 5/6 RhP2(s) + 2 SiClF3(g) + 3/2 SiF4(g)", "electronic energy, and free energy at 200, 300 and 400 °C with each gas at 1 bar, in eV": {"rev-vdW-DF2": [-10.6, -12.4, -12.74, -13.06], "r²SCAN+rVV10": [-11.07, -12.86, -13.2, -13.53], "optB88-vdW": [-10.84, -12.63, -12.97, -13.3], "RPBE": [-10.0, -11.79, -12.13, -12.46]}, "agreement": "The functionals agree on the sign at 300 °C, where they differ by up to 1.07 eV, or 8% of its mean size."}, "SiHCl3": {"reaction": "3/4 RhSi(s) + SiHCl3(g) → 1/4 Rh3Si4(s) + 3/4 SiCl4(g) + 1/2 H2(g)", "electronic energy, and free energy at 200, 300 and 400 °C with each gas at 1 bar, in eV": {"rev-vdW-DF2": [-0.01, -0.08, -0.09, -0.1], "r²SCAN+rVV10": [-0.02, -0.09, -0.1, -0.11], "optB88-vdW": [0.02, -0.05, -0.06, -0.07], "RPBE": [0.06, -0.01, -0.02, -0.03]}, "agreement": "The functionals agree on the sign at 300 °C, where they differ by up to 0.08 eV."}, "H2": "none"}, "decomposition_in_the_gas": {"method": "Single points in Gaussian bases in our DFT code, on PBE0-D3(BJ) structures, for the single steps that a search with the learned potential OrbMol-v2 found likeliest. Saddles have transition-state theory's rates, and bonds that break without one a ceiling, from rejoining at every collision. The rates are for 10 Pa of the vapour in 100 Pa of N2, and are forward ones alone, so less is lost where the products rejoin. Surfaces, chains and routes of several steps aren't counted, and can be far faster. Against 5 measured rates of silanes' and aluminium alkyls' eliminations at high pressure, the rates were off by a mean factor of 18.1 in ωB97M-V, 19.8 in PBE0-D3(BJ) and 86.0 in r²SCAN-D4. As free-energy barriers, in ωB97M-V, 8 differences between them of over 0.2 eV (0.68 on average) were 29% off, and 100% had the right sign. So ωB97M-V missed our pass mark (tenfold, with differences under 50% off and 85% right in sign). No transition metal's rate was checked, nor the slowing at low pressure. These rates aren't in the simulation.", "[RhCl(PF3)2]2": {"fastest_at_400_°C": "Rh2Cl2(PF3)4 → Rh2Cl2(PF3)3 + PF3", "log10 of a ceiling on the calculated channels' forward rate per second at 200, 300 and 400 °C": {"ωB97M-V": [-3.0, 1.0, 3.8], "PBE0-D3(BJ)": [-5.1, -0.7, 2.4], "r²SCAN-D4": [-7.0, -2.3, 1.1], "ωB97M(2)": [-5.8, -1.3, 1.9]}, "notes_on_the_results": {"doubts": ["The splitting of Rh2Cl2(PF3)4 isn't counted as decomposition. In ωB97M-V, under 0.1% of the formula units in 10 Pa are single RhCl(PF3)2 at 100 °C, and 0.626% at 400 °C. The total lacks their reactions with each other, and the oligomers' own channels, but for a neutral ligand's loss."]}}, "SiHCl3": {"fastest_at_400_°C": "SiHCl3 → SiCl2 + HCl", "log10 of the calculated channels' forward rate per second at 200, 300 and 400 °C": {"ωB97M-V": [-18.0, -12.5, -8.6], "PBE0-D3(BJ)": [-16.2, -11.0, -7.4], "r²SCAN-D4": [-15.6, -10.5, -7.0], "ωB97M(2)": [-18.8, -13.1, -9.2], "CCSD(T)": [-18.4, -12.8, -8.9]}}, "H2": {"fastest_at_400_°C": "H2 → 2 H", "log10 of a ceiling on the calculated channels' forward rate per second at 200, 300 and 400 °C": {"ωB97M-V": [-39.8, -31.6, -25.8], "PBE0-D3(BJ)": [-38.0, -30.1, -24.5], "r²SCAN-D4": [-39.4, -31.3, -25.6], "ωB97M(2)": [-39.8, -31.6, -25.8], "CCSD(T)": [-40.2, -31.9, -26.1]}}}}, "simulated_growth": {"about": "Simulated every 25 °C. Growth is the metal's atoms a nm² in the last cycle, and counts from 0.15. It's unlimited, as in chemical vapour deposition, if it's over 30 or if a dose of the precursor by itself still deposits over a quarter as much after 200 to 1,900 s of it, on the shared steps, which lack any traps or routes that this cycle's add. That deposit may then still be changing, by tenfold or more. What one reactant deposits otherwise is named at about that share, and etching is a net loss of the metal. Such rates assume an endless supply of gas. Self-limited growth needn't be saturated, since the cycle may clear the residues that stop a reactant by itself. A window is where growth is self-limited, the metal's share of the deposit is within 9 at.% of the film's, the precursor doesn't go on depositing with its residues, and no foreign solid is named. One is named only if it's favoured at the end of every dose (in unlimited growth, of the precursor's), among the elements and the incomplete set of compounds, nearly all binary, that were calculated. The face also has to hold over one atom a nm² of each of its foreign elements, even if only in whole ligands, so a solid may be favoured within a window too. Of several, the one that gains most for each of its atoms is named, though another may be more stable. Wherever growth passed those tests as self-limited, up to five cycles were also run with the precursor's dose 100 times as long, and likewise with that of any co-reactant with Al or Zn. The precursor's part of a deposit is its metal, and that co-reactant's is all the rest. Unless that part was then under 4.5 atoms a nm², or under 7.5 times the usual growth, whole runs followed with the dose 10 and 100 times as long, and one that swings gives its mean. A rise from one length to the next is steep if each usual dose's length adds over 0.15 atoms a nm², and over a quarter of the usual growth. Growth doesn't count as self-limited where that part passes 45 atoms a nm² (80 for the precursor on a metal, with a co-reactant of Si or B, or with one of Al or Zn where the precursor alone deposits under 0.15) with or after a steep rise, even if it then levels off. Where the hundredfold dose gave under 45, but over 13.5 and over 22.5 times the usual growth, a dose 1,000 times as long was run too, which counts only if its own rise is steep. All those runs start from the clean face, which a longer dose can poison sooner, so a rise can be missed. The amounts are given up to 400 °C, and not for the further runs. All four functionals put every checked deposition from a halide, a carbonyl or RuO4 too far uphill, by about half of its enthalpy's mean size, so a lack of growth, or etching, may be false even where they agree.", "doubt": "At 450 to 475 °C in r²SCAN+rVV10 the deposit's ratio of Si to Rh is over an eighth off 1, so some or all of it is another silicide or the metal, though it counts as RhSi. Any metal from the precursor by itself grows at this compound face's rates, though it would soon cover the face, so such growth may be false. In rev-vdW-DF2 at 275 and 325 to 400 °C a dose converts or removes nearly all of the main solid in the one layer within reach, so with a deeper reach it might go on. Near or below the simulated amounts of Cl*, DFT's layers rebuild the face or react, so their saturation is unsure, and a real face may go on reacting. Whether rev-vdW-DF2 has a window rests on which adsorbates are assumed to crowd each other.", "rev-vdW-DF2": {"°C": [100, 150, 200, 250, 300, 350, 400], "Rh in a cycle": [0, 0, 0.039, 1.1, 3.8, 9.5, 13], "Si in a cycle": [0, 0, 0.015, 1.1, 2.8, 6.1, 8.7], "Rh from the precursor alone": [0, 0, 0.011, 0.018, 0.02, 0.06, 0.66], "still_changing_in_the_last_cycle": "275 °C", "at_200_°C_where_the_cycles_give_no_growth": {"left_on_each_nm2": {"SiCl2*": 3.4, "RhCl(PF3)*": 3.1}, "most_limiting_step": "RhCl(PF3)* → RhCl* + PF3*, in the dose and purge of SiHCl3. Its barrier on the bare face is 1.49 eV. Made ten times faster both ways, it raises the growth a few cycles later from 0.039 to 0.37, the most of 13 tried that pile up no residue. Over the last 20 of 200 more cycles the mean growth is 0.37 with that haste, and 0.039 without."}}, "r²SCAN+rVV10": {"outcomes": {"50 to 225 °C": "no growth of RhSi, with solid Rh2P favoured", "250 to 300 °C": "self-limited growth, off the film's composition, with solid Rh2P favoured", "325 to 400 °C": "self-limited growth, off the film's composition", "425 °C": "self-limited growth, off the film's composition; a dose converts or removes nearly all of the main solid within reach, so the amounts may depend on that assumed depth", "450 to 475 °C": "self-limited growth; a dose converts or removes nearly all of the main solid within reach, so the amounts may depend on that assumed depth", "500 °C": "self-limited growth, off the film's composition; a dose converts or removes nearly all of the main solid within reach, so the amounts may depend on that assumed depth", "525 to 600 °C": "unlimited growth, off the film's composition, with solid Rh2P favoured; a dose converts or removes nearly all of the main solid within reach, so the amounts may depend on that assumed depth", "625 to 650 °C": "unlimited growth, off the film's composition, with solid Rh2P favoured"}, "°C": [100, 150, 200, 250, 300, 350, 400], "Rh in a cycle": [0, 0, 0.011, 0.37, 2.3, 5.0, 10], "Si in a cycle": [0, 0, 0, 0.23, 1.2, 2.0, 5.6], "Rh from the precursor alone": [0, 0, 0, 0.029, 0.028, 0.013, 0.033], "still_changing_in_the_last_cycle": "225 °C", "at_225_°C_where_the_cycles_give_no_growth": {"left_on_each_nm2": {"RhCl(PF3)*": 3.0, "SiCl2*": 1.4, "Cl*": 0.11}, "most_limiting_step": "RhCl(PF3)* → RhCl* + PF3*, in the dose and purge of SiHCl3. Its barrier on the bare face is 1.54 eV. Made ten times faster both ways, it raises the growth a few cycles later from 0.072 to 0.6, the most of 13 tried that pile up no residue. Over the last 20 of 200 more cycles the mean growth is 0.59 with that haste, and 0.072 without."}}, "optB88-vdW": {"outcomes": {"50 °C": "no growth of RhSi", "75 to 175 °C": "no growth of RhSi, with solid Rh2P favoured", "200 to 250 °C": "self-limited growth, off the film's composition, with solid Rh2P favoured", "275 to 450 °C": "self-limited growth, off the film's composition", "475 °C": "unlimited growth, off the film's composition; a dose converts or removes nearly all of the main solid within reach, so the amounts may depend on that assumed depth", "500 to 550 °C": "unlimited growth, off the film's composition, with solid Rh2P favoured; a dose converts or removes nearly all of the main solid within reach, so the amounts may depend on that assumed depth", "575 to 650 °C": "unlimited growth, off the film's composition, with solid Rh2P favoured"}, "°C": [100, 150, 200, 250, 300, 350, 400], "Rh in a cycle": [0, 0, 0.23, 1.5, 3.9, 8.9, 13], "Si in a cycle": [0, 0, 0.069, 0.32, 0.65, 3.2, 6.8], "Rh from the precursor alone": [0, 0, 0.029, 0, 0.029, 0.028, 0.41], "still_changing_in_the_last_cycle": "175 °C", "at_175_°C_where_the_cycles_give_no_growth": {"left_on_each_nm2": {"RhCl(PF3)*": 3.1, "SiCl2*": 1.5, "SiCl3*": 0.19, "Cl*": 0.052}, "most_limiting_step": "RhCl(PF3)* → RhCl* + PF3*, in the dose and purge of SiHCl3. Its barrier on the bare face is 1.41 eV. Made ten times faster both ways, it raises the growth a few cycles later from 0.036 to 0.32, the most of 13 tried that pile up no residue. Over the last 20 of 200 more cycles the mean growth is 0.31 with that haste, and 0.036 without."}}, "RPBE": {"outcomes": {"50 to 175 °C": "no growth of RhSi", "200 °C": "no growth of RhSi, with solid Rh2P favoured", "225 °C": "self-limited growth, off the film's composition, with solid Rh2P favoured", "250 to 575 °C": "self-limited growth, off the film's composition", "600 to 625 °C": "unlimited growth, off the film's composition", "650 °C": "unlimited growth, off the film's composition; a dose converts or removes nearly all of the main solid within reach, so the amounts may depend on that assumed depth"}, "°C": [100, 150, 200, 250, 300, 350, 400], "Rh in a cycle": [0, 0, 0.13, 0.24, 1.6, 3.6, 5.0], "Si in a cycle": [0, 0, 0.068, 0.082, 0.14, 0.046, 0.17], "Rh from the precursor alone": [0, 0, 0.021, 0, 0, 0, 0.025], "still_changing_in_the_last_cycle": "200 °C", "at_200_°C_where_the_cycles_give_no_growth": {"left_on_each_nm2": {"Rh(PF3)*": 2.3, "RhCl(PF3)*": 0.87, "Cl*": 0.44}}}, "rev-vdW-DF2, if every adsorbate crowds every other": {"50 to 125 °C": "no growth of RhSi", "150 to 200 °C": "no growth of RhSi, with solid Rh2P favoured", "225 to 300 °C": "self-limited growth, off the film's composition, with solid Rh2P favoured", "325 to 425 °C": "self-limited growth, off the film's composition", "450 to 500 °C": "unlimited growth, off the film's composition", "525 to 650 °C": "unlimited growth, off the film's composition, with solid Rh2P favoured"}, "rev-vdW-DF2, if a metal atom can join or leave the film with one halogen, as at a kink": {"50 to 75 °C": "no growth of RhSi", "100 to 200 °C": "no growth of RhSi, with solid Rh2P favoured", "275 °C": "self-limited growth, with solid Rh2P favoured; a dose converts or removes nearly all of the main solid within reach, so the amounts may depend on that assumed depth", "300 °C": "self-limited growth, with solid Rh2P favoured", "325 to 425 °C": "self-limited growth, off the film's composition; a dose converts or removes nearly all of the main solid within reach, so the amounts may depend on that assumed depth", "450 °C": "growth, off the film's composition; a dose converts or removes nearly all of the main solid within reach, so the amounts may depend on that assumed depth; the deposit rises steeply with a longer dose of [RhCl(PF3)2]2, to several layers", "475 °C": "unlimited growth, off the film's composition", "500 to 525 °C": "unlimited growth, off the film's composition, with solid Rh2P favoured; a dose converts or removes nearly all of the main solid within reach, so the amounts may depend on that assumed depth", "550 to 650 °C": "unlimited growth, off the film's composition, with solid Rh2P favoured"}}, "one_simulated_cycle": {"about": "Cycle 100 of rev-vdW-DF2's simulation at 250 °C, on each nm². Only the largest amounts are given.", "doses": [{"dose": "[RhCl(PF3)2]2", "gases_given_off_less_taken_up": {"PF3(g)": 1.4, "[RhCl(PF3)2]2(g)": -0.56, "RhCl(PF3)2(g)": -0.028}, "left_after_its_purge": {"RhCl(PF3)*": 2.9, "SiCl2*": 1.4, "Cl*": 0.12, "Rh(PF3)*": 0.11}, "change_in_solids": {"RhSi(s)": -2.0, "Rh5Si3(s)": 0.45, "Rh2Si(s)": 0.041}}, {"dose": "SiHCl3", "gases_given_off_less_taken_up": {"SiHCl3(g)": -2.7, "H2(g)": 1.3, "SiCl2(g)": 0.78, "PF3(g)": 0.46, "HCl(g)": 0.14}, "left_after_its_purge": {"SiCl2*": 4.1, "RhCl(PF3)*": 2.6, "Cl*": 1.3, "SiCl3*": 0.14}, "change_in_solids": {"RhSi(s)": -2.8, "Rh5Si3(s)": 0.64}}, {"dose": "H2", "gases_given_off_less_taken_up": {"HCl(g)": 5.2, "H2(g)": -3.0, "SiHCl3(g)": 0.8, "PF3(g)": 0.43}, "left_after_its_purge": {"Cl*": 1.7, "RhCl(PF3)*": 1.6, "SiCl2*": 0.74, "Rh(PF3)*": 0.53}, "change_in_solids": {"RhSi(s)": 6.0, "Rh5Si3(s)": -1.1, "Rh2Si(s)": -0.057}}]}, "simulated_window_up_to_400_°C": {"rev-vdW-DF2": "225 to 250 °C", "r²SCAN+rVV10": "none", "optB88-vdW": "none", "RPBE": "none", "agreement": "The functionals disagree on whether there is one.", "rev-vdW-DF2, if every adsorbate crowds every other": "none", "rev-vdW-DF2, if a metal atom can join or leave the film with one halogen, as at a kink": "225 to 250 °C", "caveat": "Within rev-vdW-DF2's window, a long dose of the precursor by itself favours solid Rh2P. It might go on decomposing on that solid, which the model can't show, so a real window may end far lower.", "solids_within_a_cycle": "At 250 °C rev-vdW-DF2 favours solid RhP2 after [RhCl(PF3)2]2, by 0.20 eV an atom; and Rh2P after SiHCl3, by 0.16 eV an atom. The model keeps such atoms on top, for another dose to remove, so a real film may be less pure, or that solid.", "self-limited growth, without the window's other conditions": {"rev-vdW-DF2": "225 to 400 °C", "r²SCAN+rVV10": "250 to 400 °C", "optB88-vdW": "200 to 400 °C", "RPBE": "225 to 400 °C"}}}